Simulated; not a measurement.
{"title": "Dissociative adsorption, on bare monoclinic HfO₂(-111): MoO₂Cl₂ dissociates at its bond to Cl", "sort": "dissociative adsorption", "process": "Steps of this sort occur in chemical vapour and atomic layer deposition. These molecules and this surface are one of many combinations that were calculated for comparison, and need not be a working process.", "equation": "MoO₂Cl₂ → MoO₂Cl* + Cl*", "notation": "A star marks what is bound to the surface.", "surface": "bare monoclinic HfO₂(-111)", "molecules": ["MoO₂Cl₂, dichlorodioxomolybdenum"], "series": [{"series": "on several surfaces: MoO₂Cl₂ dissociates at its bond to Cl", "what_changes": "the surface", "here": "bare monoclinic HfO₂(-111)"}, {"series": "on bare monoclinic HfO₂(-111): a precursor of Mo dissociates at its bond to Cl", "what_changes": "the rest of the precursor", "here": "MoO₂Cl₂"}, {"series": "on bare monoclinic HfO₂(-111): MoO₂Cl₂ loses one Cl after another, the first as it arrives from the gas", "what_changes": "the number of ligands already lost", "here": 0}], "method": {"slab": "The slab was cut from the bulk crystal, with 3 trilayers, of which the lowest is held. Its back is bare and relaxed. The cell has r²SCAN+rVV10's own lattice constants. For this record DFT relaxed all but the 36 held atoms of the slab's 108 (Hf₃₆O₇₂), in a periodic cell of 11.87 by 12.09 Å at 114° (1.31 nm²) that is 27.5 Å high.", "dft": "Plane-wave PAW DFT in our DFT code, with a cutoff of 540 eV (around which the plane waves fade out), the Γ point alone, Gaussian smearing of 0.01 eV and a dipole correction. Each gas is one molecule in a box, at the same cutoff. Structures were converged on r²SCAN+rVV10's own forces, to 0.03 eV/Å unless a doubt says otherwise, by our optimiser, in which a learned potential only chooses the next point. Each energy is then a single point with a search for lower electronic states, magnetic ones included. The values in HSE06-D3(BJ), rev-vdW-DF2, RPBE and ωB97M-V are such single points on r²SCAN+rVV10's structures, and not those methods' own minima or saddles. RPBE has no dispersion term, so can put a state that dispersion binds, as it does a large adsorbed molecule, far too high.", "search": "Paths were searched with the potential PET-MAD (PET-MAD-S 1.6, learned from r²SCAN without spin), with D3(BJ) added. From 16 choices of reacting atoms it relaxed 224 poses with the bonds half made, tried to climb from 33 of them to saddles, and drove the bonds from 20 other starts, and found 20 paths, repeats included. The choices were of these sorts: with the molecule's Mo brought to an O atom bonded to two Hf, and its Cl to a Hf atom bonded to six O, across the bond between those; with the molecule's Mo brought to an O atom bonded to two Hf, and its Cl to a Hf atom bonded to six O; with the molecule's Mo brought to an O atom bonded to three Hf, and its Cl to a Hf atom bonded to six O, across the bond between those; with the molecule's Mo brought to an O atom bonded to three Hf, and its Cl to a Hf atom bonded to six O; with the molecule's Mo brought to an O atom bonded to four Hf, and its Cl to a Hf atom bonded to six O; with the molecule's Mo brought to an O atom bonded to four Hf, and its Cl to a Hf atom bonded to six O, across the bond between those. A second learned potential made 185 further searches for saddles and relaxed 200 poses of the adsorbed gas. One of the lowest paths was then tried in DFT. A lower path, or another reaction altogether, may exist. Any barrier between the gas and the path's start wasn't searched for in DFT.", "zero_point_terms": "They are harmonic, from the vibrations of 16 atoms at and around the reacting bonds, with all the others held. Each is for r²SCAN+rVV10's own states, and needn't suit a method whose value is between others."}, "known_errors": ["This sort of step missed our check against measurements. Against 2 measured activation energies of water's and methanol's sticking on Si(001), with zero-point terms added, r²SCAN+rVV10 was off by 0.45 eV on average (123% of their mean size), and too low in each. On the same structures the error was 0.27 eV (74%) in HSE06-D3(BJ), 0.33 eV (92%) in rev-vdW-DF2, 0.15 eV (40%) in RPBE. An apparent activation energy of sticking is only a rough measure of the saddle's energy from the gas. No precursor was checked.", "In 97 random steps of this kind, searched with one potential, a second search with twice the tries found a path more than 0.1 eV lower, or one with no barrier, in 16, where barriers averaged 0.9 eV. Three slower ones hadn't ended, and neither search can find a mechanism that wasn't among its routes.", "On our structures, mostly of non-metals, VASP's single points repeated 133 of r²SCAN+rVV10's barriers to 0.008 eV on average (1% of their mean size), and 159 reaction energies to 0.012 eV (1%). A finer k-mesh moved such values by under 0.01 eV on average (under 1%), and by 0.17 eV at most.", "Energies are electronic ones, extrapolated to no smearing, with no zero-point, thermal or entropy terms and no spin–orbit coupling. They hold for this slab and coverage, and the slab's size wasn't varied for this case."], "reacting_bonds": {"site_and_mechanism": "with the molecule's Mo brought to an O atom bonded to three Hf, and its Cl to a Hf atom bonded to six O", "bonds_to_form": ["Mo109–O87", "Cl112–Hf98"], "bonds_to_break": ["Mo109–Cl112"]}, "outcome": "No barrier was found along this path. DFT followed it downhill to the reacted state. It starts 0.44 eV below the reactants apart, with the gas's nearest atom 3.6 Å from one of the surface's. The gas can also stay whole, as the adsorbed complex, and the barrier from that is unknown.", "values": [{"quantity": "barrier from the path's start to its end", "definition": "No saddle was found, in r²SCAN+rVV10. The other methods didn't test that.", "eV": {"r²SCAN+rVV10": 0.0}}, {"quantity": "adsorption energy", "definition": "The energy of the adsorbed complex less that of the reactants apart. It's negative where the gas binds, before it reacts. Only places near the reacting sites were searched.", "eV": {"r²SCAN+rVV10": -3.06, "HSE06-D3(BJ)": -3.12, "rev-vdW-DF2": -2.51, "RPBE": -0.75, "ωB97M-V": -3.1}, "agreement": "The slab's 4 methods with dispersion agree on the sign, and span 0.61 eV, or 20% of r²SCAN+rVV10's value. RPBE, without dispersion, has the same sign as r²SCAN+rVV10.", "zero_point_term_to_add_eV": {"r²SCAN+rVV10": 0.05}}, {"quantity": "reaction energy", "definition": "The energy of the path's end less that of the reactants apart. It's negative where the step releases energy. The product is the minimum in which this path ends, and may not be the lowest.", "eV": {"r²SCAN+rVV10": -3.1, "HSE06-D3(BJ)": -3.08, "rev-vdW-DF2": -2.51, "RPBE": -0.85, "ωB97M-V": -3.01}, "agreement": "The slab's 4 methods with dispersion agree on the sign, and span 0.59 eV, or 19% of r²SCAN+rVV10's value. RPBE, without dispersion, has the same sign as r²SCAN+rVV10.", "zero_point_term_to_add_eV": {"r²SCAN+rVV10": 0.04}}, {"quantity": "reaction energy to the lowest product found", "definition": "The same equation's energy, to the lowest product of a separate search over sites and conformers, which a learned potential proposed and DFT relaxed. No path to that product was calculated. This case's series take this value. Its route or site, before it relaxed: with the molecule's Mo brought to an O atom bonded to three Hf, and its Cl to a Hf atom bonded to six O. In it O87 is bonded to Hf84, Hf91, Hf89 and Mo109; Hf98 is bonded to O74, O77, O101, O95, O104, O108 and Cl112; Mo109 is bonded to O111, O110, O108, O87 and Cl113; Cl112 is bonded to Hf88 and Hf98.", "eV": {"r²SCAN+rVV10": -3.22, "HSE06-D3(BJ)": -3.18, "rev-vdW-DF2": -2.63, "RPBE": -0.84, "ωB97M-V": -3.19}, "agreement": "The slab's 4 methods with dispersion agree on the sign, and span 0.59 eV, or 18% of r²SCAN+rVV10's value. RPBE, without dispersion, has the same sign as r²SCAN+rVV10."}], "states": {"about": "All of these are r²SCAN+rVV10's, unless a key names another method. An atom's number is its place in the cell, and a bonded neighbour is any atom within about 1.3 times the sum of the covalent radii, which at a saddle can be a mere contact. Energies count from the surface before the step, with any arriving gas far away. A slab's gap and edges are those of the whole thin slab at its k-points, surface states and underside included, so they aren't the material's own. Where a molecule has no bound empty level, its LUMO is a state of its box. The dipole is the whole cell's, and is positive where its positive end is on top.", "in_order": [{"state": "the surface before the step", "is": "a minimum", "bonded_neighbours_Å": {"O87": "Hf84 2.07, Hf91 2.10, Hf89 2.13", "Hf98": "O108 1.97, O74 1.99, O95 2.11, O77 2.24, O101 2.25, O104 2.26"}, "bader_charges_e": {"O87": -1.36, "Hf98": 2.69}, "gap_eV": {"r²SCAN+rVV10": 4.56, "HSE06-D3(BJ)": 5.67}, "band_edges_from_the_vacuum_eV": {"r²SCAN+rVV10": {"highest_filled": -6.86, "lowest_empty": -2.3}, "HSE06-D3(BJ)": {"highest_filled": -7.54, "lowest_empty": -1.87}}, "dipole_e_Å": 0.0}, {"state": "the arriving gas", "is": "a molecule of MoO₂Cl₂", "lengths_Å": {"Mo109–Cl112": 2.25}, "bonded_neighbours_Å": {"Mo109": "O110 1.68, O111 1.68, Cl113 2.25, Cl112 2.25", "Cl112": "Mo109 2.25"}, "bader_charges_e": {"Mo109": 2.46, "Cl112": -0.48}, "homo_lumo_gap_eV": {"r²SCAN+rVV10": 4.18, "HSE06-D3(BJ)": 5.28}}, {"state": "the adsorbed complex", "is": "a minimum off the path, the lowest that was found with the gas whole, which may lie at another site", "energy_eV": -3.06, "lengths_Å": {"Mo109–Cl112": 2.53, "Mo109–O107": 1.86, "O110–Hf89": 2.13}, "bonded_neighbours_Å": {"Hf89": "O80 2.11, O78 2.11, O87 2.12, O110 2.13, O102 2.15, O94 2.16, O68 2.19", "O107": "Mo109 1.86, Hf83 2.20, Hf97 2.39", "Mo109": "O111 1.67, O110 1.77, O107 1.86, O94 2.41, Cl113 2.49, Cl112 2.53", "O110": "Mo109 1.77, Hf89 2.13", "Cl112": "Mo109 2.53, Hf97 2.58"}, "bader_charges_e": {"Hf89": 2.71, "O107": -1.16, "Mo109": 2.62, "O110": -1.0, "Cl112": -0.61, "sum over the atoms from the gas": -0.32}, "gap_eV": {"r²SCAN+rVV10": 2.79, "HSE06-D3(BJ)": 3.85}, "dipole_e_Å": -0.51, "other_bonds_since_the_reactants": "Hf89–O110, Hf91–Cl113, O94–Mo109, Hf97–Cl112 and O107–Mo109 formed, and Hf97–O107 lengthened by over a fifth"}, {"state": "the path's start", "is": "no minimum, but the point from which DFT's free relaxation began, as the potential's search placed it", "energy_eV": -0.44, "lengths_Å": {"Mo109–O87": 4.38, "Cl112–Hf98": 5.19, "Mo109–Cl112": 2.24}}, {"state": "the path's end", "is": "a minimum", "energy_eV": -3.1, "lengths_Å": {"Mo109–O87": 2.32, "Cl112–Hf98": 2.44, "Mo109–Cl112": 3.53}, "bonded_neighbours_Å": {"O87": "Hf84 2.11, Hf91 2.15, Hf89 2.22, Mo109 2.32", "Hf98": "O95 2.10, O74 2.12, O77 2.14, O104 2.15, O101 2.21, O108 2.52, Cl112 2.44", "Mo109": "O111 1.73, O110 1.76, O108 1.82, O87 2.32, Cl113 2.24", "Cl112": "Hf98 2.44"}, "bader_charges_e": {"O87": -1.34, "Hf98": 2.7, "Mo109": 2.64, "Cl112": -0.68, "sum over the atoms from the gas": -0.41}, "gap_eV": {"r²SCAN+rVV10": 2.26, "HSE06-D3(BJ)": 3.18}, "dipole_e_Å": -0.37, "other_bonds_since_the_reactants": "Hf89–O110, Hf91–O111 and O108–Mo109 formed, and Hf98–O108 parted"}]}, "structures": {"about": "Positions in Å of the reacting groups and the atoms that hold them, with the vacuum along +z. The slab is periodic in its plane, so two bonded atoms may be printed a cell apart. The minima and saddles are r²SCAN+rVV10's.", "the path's start": "O74 6.00 6.37 12.29; O77 3.21 7.24 12.62; Hf84 7.67 5.45 13.36; O87 6.48 3.78 13.67; Hf89 7.61 2.00 13.35; Hf91 4.46 3.21 13.64; O95 6.35 8.81 13.83; Hf98 5.07 7.14 13.88; O101 3.86 5.28 14.24; O104 3.93 9.03 14.33; O108 6.59 6.27 14.79; Mo109 6.58 3.59 18.05; O110 7.88 3.12 17.09; O111 5.19 3.31 17.15; Cl112 6.74 5.76 18.59; Cl113 6.55 2.39 19.96", "the path's end": "O74 6.05 6.36 12.38; O77 3.23 7.28 12.64; Hf84 7.82 5.40 13.10; O87 6.43 3.87 13.54; Hf89 7.63 2.01 13.45; Hf91 4.39 3.21 13.67; O95 6.39 8.71 13.90; Hf98 4.92 7.21 13.96; O101 3.89 5.26 14.02; O104 3.92 9.09 14.23; O108 6.82 5.89 14.97; Mo109 6.62 4.29 15.81; O110 7.82 3.06 15.45; O111 5.06 3.55 15.78; Cl112 4.48 7.04 16.36; Cl113 7.05 4.77 17.95"}, "run_times": ["search for the step's paths with the learned potential PET-MAD and D3(BJ) (113 atoms): 3,515 s on 16 vCPUs (AMD EPYC).", "first guesses at the step's saddles with the learned potential PET-MAD and D3(BJ) (113 atoms): 337 s on 16 vCPUs (AMD EPYC).", "searches for saddles and their ends with a learned potential, and not DFT, 3 runs (113 atoms): 36 to 228 s each on one shared H100.", "turning groups about their bonds, with no energies: 2 s on 4 vCPUs (AMD EPYC).", "relaxations with a learned potential, and not DFT, 2 runs (113 atoms): 28 to 31 s each on one shared H100.", "checks of the proposed structures with the learned potential PET-MAD and D3(BJ), 2 runs (113 atoms): 39 to 443 s each on 8 vCPUs (AMD EPYC).", "r²SCAN+rVV10 relaxation in our DFT code, with the learned potential PET-MAD choosing the steps, 9 runs (108 to 113 atoms): 40 to 202 s each on 16 vCPUs (AMD EPYC, Intel Xeon).", "r²SCAN+rVV10 single point in our DFT code, with a search for lower electronic states, 11 runs (108 to 113 atoms): 84 to 308 s each on 16 vCPUs (AMD EPYC).", "r²SCAN+rVV10 relaxation of a molecule in our DFT code, with the learned potential PET-MAD choosing the steps (5 atoms): 17 s on 8 vCPUs (AMD EPYC).", "r²SCAN+rVV10 single point of a molecule in our DFT code, with a search for lower electronic states (5 atoms): 25 s on 8 vCPUs (AMD EPYC).", "r²SCAN+rVV10 search for saddles and their ends in our DFT code, with the learned potential PET-MAD choosing the steps (113 atoms): 497 s on 16 vCPUs (AMD EPYC).", "search for the lowest product with the learned potential PET-MAD and D3(BJ) (113 atoms): 548 s on 16 vCPUs (AMD EPYC).", "rev-vdW-DF2 single point in our DFT code, with a search for lower electronic states, 2 runs (108 to 113 atoms): 39 to 100 s each on 16 vCPUs (AMD EPYC).", "RPBE single point in our DFT code, with a search for lower electronic states, 2 runs (108 to 113 atoms): 36 to 69 s each on 16 vCPUs (AMD EPYC).", "HSE06-D3(BJ) single point in our DFT code, with a search for lower electronic states, 2 runs (108 to 113 atoms): 21 to 22 s each on one H200.", "ωB97M-V single point in our DFT code, with a search for lower electronic states, 2 runs (108 to 113 atoms): 51 to 53 s each on one H200.", "rev-vdW-DF2 single point of a molecule in our DFT code, with a search for lower electronic states (5 atoms): 18 s on 8 vCPUs (AMD EPYC).", "RPBE single point of a molecule in our DFT code, with a search for lower electronic states (5 atoms): 9 s on 8 vCPUs (AMD EPYC).", "HSE06-D3(BJ) single point of a molecule in our DFT code, with a search for lower electronic states (5 atoms): 19 s on 8 vCPUs (AMD EPYC).", "ωB97M-V single point of a molecule in our DFT code, with a search for lower electronic states (5 atoms): 39 s on 8 vCPUs (AMD EPYC).", "rev-vdW-DF2 single points on 2 structures in our DFT code, with a search for lower electronic states (113 atoms): 163 s on 16 vCPUs (AMD EPYC).", "RPBE single points on 2 structures in our DFT code, with a search for lower electronic states (113 atoms): 123 s on 16 vCPUs (AMD EPYC).", "HSE06-D3(BJ) single points on 2 structures in our DFT code, with a search for lower electronic states (113 atoms): 44 s on one H200.", "ωB97M-V single points on 2 structures in our DFT code, with a search for lower electronic states (113 atoms): 93 s on one H200.", "r²SCAN+rVV10 force constants by finite differences in our DFT code, 3 runs (108 to 113 atoms): 533 to 1,337 s each on 16 vCPUs (AMD EPYC).", "r²SCAN+rVV10 force constants by finite differences in our DFT code (5 atoms): 70 s on 8 vCPUs (AMD EPYC)."]}